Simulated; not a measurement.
{"formula": "Na2ScNpTe4", "space_group": "P2/m", "property": "magnetic ordering temperature, exchange couplings and magnons", "method": {"name": "r²SCAN linear response, with a classical Monte Carlo", "program": "The DFT code and UppASD 6.0.2", "known_error": "Our tests had too few crystals with such spins to give its error."}, "notes": ["These values belong to the calculated collinear order, which may well not be the real one, and another order would have others.", "The spins are turned slightly, with all the electrons free to relax, and the energy is mapped on E = −Σ J e·e over pairs of unit vectors, so a positive J favours parallel spins.", "The response is on a k-mesh of 60 points, with 172 empty bands and a smearing of 0.05 eV.", "The Curie–Weiss temperature is much rougher than an ordering temperature, and can have the wrong sign where couplings compete.", "With the same couplings, quantum spins S would have mean-field and Curie–Weiss temperatures (S + 1)/S times as large as these classical ones.", "The remaining notes are on the crystal's structure and ground state.", "A partly filled 5f shell has several states in r²SCAN, and a calculation can end in one that is up to 0.1 eV per atom above the lowest, with another gap and another ranking of the magnetic orders.", "The ground state's moments on neptunium are the spins alone, without the orbital moments that spin–orbit coupling brings. The real moments on neptunium, and their order, may be quite different, or they may vanish.", "The ground state's two gaps alone don't show whether spin–orbit coupling has inverted the bands.", "With moments on an open 5f shell, the gap in r²SCAN+rVV10 was typically one to two thirds of HSE06's in our tests, both without spin–orbit coupling, which may narrow them.", "With spin–orbit coupling a gap in r²SCAN+rVV10 is usually too narrow, unless the bands are inverted, so it needn't be nearer the real one than the gap without.", "r²SCAN+rVV10 can choose the wrong magnetic order, or give one to a crystal that really has none."], "caution": "Some of these results are doubtful; see the notes after them.", "structure": {"cell": {"a": 7.57, "b": 4.369, "c": 7.824, "beta": 108.81}, "sites": [["Na", "1a", 0, 0, 0], ["Na", "1e", 0.5, 0.5, 0], ["Sc", "1f", 0, 0.5, 0.5], ["Np", "1g", 0.5, 0, 0.5], ["Te", "2m", 0.2279, 0, 0.7279], ["Te", "2n", 0.2386, 0.5, 0.2636]], "relaxed_in": "r²SCAN+rVV10", "starting_structure": "a calculated one from the Alexandria database"}, "values": {"neel_temperature_K": null}, "ground_state": {"method": "r²SCAN+rVV10", "program": "dft", "energy_above_hull_meV_per_atom": 17, "magnetic_order": "antiferromagnetic"}, "notes_on_the_results": {"notes": ["Because of the f moments of Np, none of the figures below is given as a value.", "In this calculation it is an insulator. Its spins are Np 4.00 μB, with what they induce around them. Spin–orbit coupling is left out, and the functional describes the f moments of Np badly, so what follows may be far from the truth.", "The chief couplings in meV, each with the first atom's number of such neighbours and how their spins lie: Np–Np +2.36 (2 at 4.37 Å, opposed), +0.09 (2 at 7.57 Å, parallel), +0.16 (2 at 8.74 Å, parallel), +0.06 (4 at 8.74 Å, opposed), −0.06 (2 at 8.96 Å, opposed), +0.03 (4 at 8.96 Å, parallel).", "All of one atom's couplings add up to: Np −4.23 meV. In such a sum each counts as positive where it favours this order. The model fades them out between 7 and 14 Å, and each sum is of the faded ones, though the chief couplings are given whole. In the model, parallel spins lie 4.8 meV per spin below this order, with the structure held.", "Cooled in UppASD, the model ends in a spiral or canted state, 4.8 meV per spin below this order. In that state the Np–Np pairs at 4.37 Å that are opposed in this order have a mean cosine of +1.00, and the Np–Np pairs at 8.74 Å that are opposed in this order have a mean cosine of +0.98.", "In a classical Monte Carlo (UppASD) the cooled state orders at 5.6 K, against 21 K in mean field. That state isn't the collinear order that was calculated. Couplings from small turns may not hold so far from the calculated order, so they suggest only that turning some spins would lower it. In one direction its order has next to no stiffness, since its layers or chains are hardly coupled or since couplings cancel, and a lone layer or chain of such spins never quite orders. So the Monte Carlo's figure is only an estimate: the temperature at which the order spreads across the finite sample that was simulated, or across one of its layers. Whether and where the real crystal orders would depend on its anisotropy and on quantum fluctuations, which are left out. The Curie–Weiss temperature is +21 K for these classical spins.", "In our tests this response put near neighbours' couplings up to about 4 meV too far in favour of the order that it started from. With couplings as weak as these, that can decide whether the order is stable, and raise its temperature and its magnons' energies and speeds."]}, "run_times": {"this_property": ["r²SCAN single point (16 atoms, 32 k-points, spin-polarised, light settings): 58 s on 4 vCPUs (Intel Xeon).", "r²SCAN single point with exchange couplings (16 atoms, 60 k-points, spin-polarised): 5.7 min on 32 vCPUs (Intel Xeon).", "UppASD, classical Heisenberg Monte Carlo temperature scan with the model's ground state (2 spins and 42 couplings per cell, supercells of some thousands of spins): 2.9 min on 16 vCPUs (Intel Xeon).", "Together these used 3.9 vCPU-hours."]}}